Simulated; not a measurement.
{"formula": "MgV2O4", "space_group": "I4_1/a", "property": "surface energy and band edges", "of": {"face": "(1 1 0)", "termination": "half a plane of Mg, with V2O4 at 1.06 Å beneath it as cut", "pattern": "1 of 2 that end so"}, "method": {"name": "r²SCAN+U (U = 1 eV on V) on a slab, with HSE06 for the band edges that are marked so", "program": "dft", "known_error": "Magnets with a gap are untested, and on ten faces of other crystals ionisation energies were on average 0.8 eV too low in r²SCAN and 0.4 eV off in HSE06, and up to 1.7 and 1.1 too low. No slab in those tests had a U."}, "notes": ["The slab was started in the crystal's magnetic order, and no other was tried at the face.", "The band edges are the crystal's own, and leave out the face's states in the gap.", "The moments are sizes, for each element's outermost atoms, however deep those lie. Each is within a sphere whose radius is about 0.4 of its atom's shortest bond, so a change in that bond at the face changes the value by that alone.", "The cut leaves half of one plane on each side, and a face that ends in a whole plane can have very different values.", "The cut breaks 11.3 V–O (2.01 to 2.08 Å) and 5.7 Mg–O (1.97 Å) bonds per nm², for the two new faces together.", "The slab is bare and stoichiometric. A learned potential (PET-OMat) chose its cut and starting positions, from which r²SCAN+U relaxed it, with its middle held. A reconstruction may have been missed.", "The remaining notes are on the crystal's structure and ground state.", "In our tests on oxides, the gap in r²SCAN with a U missed measured ones by 0.5 eV on average, and was about as often too wide as too narrow.", "r²SCAN+U can choose the wrong magnetic order, or give one to a crystal that really has none.", "With a U, an order of the d orbitals can distort a crystal far more than it really does."], "caution": "Some of these results are doubtful; see the notes after them.", "structure": {"origin_choice": 2, "cell": {"a": 5.991, "c": 8.342}, "sites": [["Mg", "4a", 0, 0.25, 0.125], ["V", "8d", 0, 0, 0.5], ["O", "16f", 0.0083, 0.0189, 0.7396]], "relaxed_in": "r²SCAN+U (U = 1 eV on V)", "starting_structure": "a measured one from the Crystallography Open Database", "slab": {"atoms": 140, "thickness_A": 21.2, "surface_cell": {"a": 8.34, "b": 8.47, "gamma": 90.0}}}, "values": {"surface_energy_J_per_m2": 1.52, "ionisation_energy_eV": 4.19, "electron_affinity_eV": 2.77, "ionisation_energy_hse06_eV": 5.05, "electron_affinity_hse06_eV": 2.25, "gap_at_face_eV": 1.23, "filled_surface_states_above_valence_top_eV": 0.19, "tensile_surface_stress_averaged_over_directions_N_per_m": 0.9, "outer_atoms_move_out_from_slab_middle_A": {"Mg": -0.88}, "moment_within_spheres_of_topmost_atoms_μB": {"V": 1.46}, "their_moment_within_spheres_in_the_crystal_μB": {"V": 1.5}}, "ground_state": {"method": "r²SCAN+U", "program": "dft", "energy_above_hull_meV_per_atom": 0, "magnetic_order": "antiferromagnetic"}, "notes_on_the_results": {"notes": ["Relaxing moves Mg atoms by up to 1.4 Å, so the values are of a face that has rearranged, and may no longer end as it was cut.", "In HSE06 the crystal and the slab may have their open shells in different states, so its band edges are less sure.", "In the slab's middle, the orbitals that have a U started from the crystal's own filling. Near its faces they went on from a thinner slab's, which had started from that too. The free atoms were slightly shaken. Some or all of the outer V ions ended in another filling than the crystal's. The outer ions' other fillings weren't searched, and one may lie lower.", "Another cut of this face gives 1.52 J/m².", "The remaining notes are on the crystal's structure and ground state.", "The crystal's relaxation began in space group Fd-3m with 14 atoms in the primitive cell, and didn't keep that symmetry."]}, "run_times": {"this_property": ["The learned potential PET-OMat, first guess at the structure, which DFT may not use (28 atoms): 11 s on 4 vCPUs (AMD EPYC).", "The learned potential PET-OMat, screening and relaxations of candidate slabs, 4 runs: from 93 s (at most 96 atoms, 1 face) to 10 min (at most 200 atoms, 9 faces) on 16 vCPUs, summing to 16 min.", "r²SCAN+U single point, with its SCF unconverged (84 atoms, 16 k-points, spin-polarised, cell with vacuum): 65 min on 16 vCPUs (AMD EPYC).", "r²SCAN+U single point, with its SCF unconverged, 2 runs (140 atoms, 8 k-points, spin-polarised, cell with vacuum): 73 to 95 min each on 32 vCPUs (AMD EPYC).", "r²SCAN+U single point, unfinished (84 atoms, 16 k-points, spin-polarised, cell with vacuum): 5.0 h on 32 vCPUs (AMD EPYC).", "r²SCAN+U single point, 10 runs (spin-polarised): from 28 s (28 atoms, 54 k-points) to 82 min (84 atoms, 16 k-points, cell with vacuum) on 16 vCPUs, summing to 2.6 h.", "r²SCAN+U single point, 2 runs (28 atoms, spin-polarised): 93 s (48 k-points) and 3.0 min (40 k-points) on 4 vCPUs (AMD EPYC).", "r²SCAN+U single point, 4 runs (spin-polarised, cell with vacuum): from 15 min (140 atoms, 9 k-points) to 2.9 h (140 atoms, 15 k-points) on 32 vCPUs, summing to 5.5 h.", "r²SCAN+U single point, out of memory (140 atoms, 8 k-points, spin-polarised, cell with vacuum): 15 s on 32 vCPUs (AMD EPYC).", "r²SCAN+U relaxation in a fixed cell, 5 runs (spin-polarised): from 5.5 min (28 atoms, 40 k-points, 8 steps) to 51 min (84 atoms, 6 k-points, cell with vacuum, 9 steps) on 16 vCPUs (AMD EPYC), summing to 1.7 h.", "r²SCAN+U relaxation in a fixed cell, 4 runs (spin-polarised, cell with vacuum): from 35 min (140 atoms, 4 k-points, 8 steps) to 2.5 h (140 atoms, 4 k-points, 10 steps) on 32 vCPUs (AMD EPYC), summing to 6.8 h.", "r²SCAN+U relaxation in a fixed cell, with its SCF unconverged, 2 runs (140 atoms, spin-polarised, cell with vacuum): 25 min (4 k-points, 2 steps) and 2.9 h (12 k-points) on 32 vCPUs (AMD EPYC).", "r²SCAN+U relaxation in a fixed cell, with its SCF unconverged (84 atoms, 4 k-points, spin-polarised, cell with vacuum): 8.5 min on 16 vCPUs (AMD EPYC).", "r²SCAN+U relaxation in a fixed cell, out of memory (140 atoms, 12 k-points, spin-polarised, cell with vacuum): 27 s on 32 vCPUs (AMD EPYC).", "r²SCAN+U single point with band energies, 3 runs (140 atoms, spin-polarised, cell with vacuum): from 68 min (9 k-points, bands at 20 k-points) to 1.8 h (15 k-points, bands at 22 k-points) on 32 vCPUs, summing to 4.5 h.", "r²SCAN+U single point with band energies (28 atoms, 32 k-points, bands at 1 k-point, spin-polarised): 77 s on 4 vCPUs (AMD EPYC).", "HSE06 single point with band energies (28 atoms, 32 k-points, bands at 2 k-points, spin-polarised): 6.6 min on 16 vCPUs (Intel Xeon).", "HSE06 single point, with its SCF unconverged, 3 runs (84 atoms, spin-polarised, cell with vacuum): from 10 min (6 k-points) to 12 min (4 k-points) on 32 vCPUs (AMD EPYC), summing to 33 min.", "HSE06 single point, 3 runs (84 atoms, spin-polarised, cell with vacuum): from 3.1 h (4 k-points) to 5.4 h (6 k-points) on 32 vCPUs (AMD EPYC), summing to 12 h.", "Together these used 1382 vCPU-hours.", "These runs were for 6 cuts of its faces together."]}}